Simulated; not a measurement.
{"formula": "CsRbHBr3", "space_group": "Cmcm", "property": "spin–orbit splittings at the band edges", "method": {"name": "r²SCAN with spin–orbit coupling", "program": "dft", "known_error": "In our tests on 11 semiconductors with no atom heavier than tellurium, r²SCAN's split-off energies were typically 5% under the measured ones (in Carrier and Wei, arXiv:cond-mat/0403409), while its gaps are usually too narrow, and its spin splittings have had only one test against measurement (Sakano et al., arXiv:1205.3005)."}, "notes": ["The bands, and so the gap, were made self-consistent with spin–orbit coupling, with no atom moved.", "The crystal has an inversion, which with time reversal keeps every level twofold, so no band's spins are split.", "The remaining notes are on the crystal's structure and ground state.", "The gap of a halide in r²SCAN+rVV10 is typically 25 to 35% too narrow, by our tests."], "structure": {"cell": {"a": 5.127, "b": 17.26, "c": 10.468}, "sites": [["Cs", "4c", 0, 0.2578, 0.25], ["Rb", "4a", 0, 0, 0], ["H", "4c", 0, 0.6277, 0.25], ["Br", "4c", 0, 0.8894, 0.25], ["Br", "8f", 0, 0.3692, 0.587]], "relaxed_in": "r²SCAN+rVV10", "starting_structure": "a calculated one from the Alexandria database"}, "values": {"r²SCAN_gap_without_the_coupling_eV": 4.57, "r²SCAN_gap_with_the_coupling_eV": 4.47, "valence_top_at": "Γ", "conduction_bottom_at": "Γ", "valence_spin_splitting_meV": 0, "valence_spin_splitting_coefficient_α_eV_Å": 0, "conduction_spin_splitting_meV": 0, "conduction_spin_splitting_coefficient_α_eV_Å": 0}, "ground_state": {"method": "r²SCAN+rVV10", "program": "dft", "energy_above_hull_meV_per_atom": 60, "magnetic_order": "none"}, "notes_on_the_results": {"notes": ["Without the coupling, neither edge is a threefold level that lies clear of the other bands, so no split-off energy is given."]}, "run_times": {"this_property": ["r²SCAN single point, 2 runs (12 atoms): 8 s (24 k-points) and 32 s (96 k-points) on 4 vCPUs (Intel Xeon).", "r²SCAN single point with band energies (12 atoms, 24 k-points, bands at 49 k-points): 5 s on 16 vCPUs (AMD EPYC).", "r²SCAN single point with band energies (12 atoms, 24 k-points, bands at 8 k-points): 11 s on 4 vCPUs (Intel Xeon).", "r²SCAN+SOC single point with band energies (12 atoms, 24 k-points, with a search for the band edges over many further k-points): 8 s on 16 vCPUs (AMD EPYC).", "Together these used 6.9 vCPU-minutes."]}}